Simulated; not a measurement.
{"formula": "TbAgAs2", "space_group": "Pnma", "property": "optical response and colour of a metal", "method": {"name": "r²SCAN", "program": "our DFT code", "known_error": "In our tests on 21 metals, its reflectance near 633 nm missed the measured one by 4 percentage points in the median, but by 19 to 28 in copper, TiN and AuAl₂, and in an earlier test by 38 in VN."}, "notes": ["The spectrum is that of independent particles, without local fields or spin–orbit coupling. The free electrons' damping isn't calculated, but taken as 0.1 eV. The transitions between bands are smeared by 0.1 eV, and their lifetimes, which would smooth peaks and dips, are left out.", "A reflectance is a flat surface's at normal incidence, and the colour is that of its mirror reflection in daylight. They and ε are means over polarisations. The film is free-standing and has that mean ε, and the sunlight is AM1.5G. The sphere is far smaller than the wavelength, and a value for a range is a mean over photon energy. The dip is the lowest clear local minimum from 390 to 750 nm, and its place is only rough.", "r²SCAN puts the filled d bands of Ag too high, so any transitions from them begin too low, in a true metal by some tenths of an eV. The 4f electrons of Tb are held in the core, so every transition from or to them is missing.", "The lowest plasmon is taken as the first energy at which ε₁ rises through zero with an ε₂ under 2, or under 5 if that zero is sharp. The strongest peak of energy loss can lie far higher. Over 8 eV ε₁ often grazes zero, so the plasmon can be many eV wide, and another zero could have counted. Its energy hasn't been tested against measurement.", "The remaining notes are on the crystal's structure and ground state.", "Tb is calculated as trivalent, with its 4f electrons held in the core, so their moment and levels are left out. Its PAW file is pslibrary's, regenerated with an added f projector that was set by agreement with VASP."], "structure": {"cell": {"a": 21.023, "b": 3.956, "c": 3.975}, "sites": [["Tb", "4c", 0.1134, 0.25, 0.2326], ["Ag", "4c", 0.2499, 0.25, 0.7311], ["As", "4c", 0.0014, 0.25, 0.7077], ["As", "4c", 0.3425, 0.25, 0.232]], "relaxed_in": "r²SCAN", "starting_structure": "a calculated one from the Materials Project"}, "values": {"unscreened_plasma_energy_of_free_electrons_eV": 2.47, "least_unscreened_plasma_energy_over_polarisations_eV": 0.77, "polarisation_of_plasmon_and_onset": "along b", "lowest_plasmon_eV": 15.24, "interband_onset_eV": null, "reflectance_percent": {"450 nm": 47, "550 nm": 51, "633 nm": 48, "650 nm": 48}, "permittivity_at_633_nm": {"ε1": 12, "ε2": 19}, "dip_in_reflectance": {"wavelength_nm": 390, "reflectance_percent": 42}, "interband_ε2": {"0.5 eV": 14, "0.75 eV": 12, "1 eV": 14, "1.25 eV": 19, "1.5 eV": 20, "2 eV": 20, "3 eV": 13, "5 eV": 9.0}, "colour_CIELAB": {"L*": 76, "a*": -3, "b*": 3, "C*": 4}, "sunlight_absorbed_by_an_opaque_piece_percent": 51, "daylight_through_a_10_nm_film_percent": 22, "width_of_hyperbolic_range_eV": 0.0, "absorption_of_a_small_sphere_in_water_um2_per_um3": {"400 to 700 nm": 13, "700 to 1350 nm": 3.6}, "mean_interband_ε2_from_800_to_2500_nm": 16}, "ground_state": {"method": "r²SCAN", "program": "our DFT code", "energy_above_hull_meV_per_atom": 29, "magnetic_order_without_4f_moments": "none"}, "notes_on_the_results": {"notes": ["The free electrons' plasma energy is 2.47 eV (0.8 along a, 3.5 along b and 2.3 along c). The plasmon is given for light polarised along b, where the crystal conducts best. That polarisation's ε₁ first rises through zero at 0.74 eV, but with an ε₂ of 22 that is too damped to count as a plasmon. The lowest zero that is sharp, or has little loss, is the plasmon at 15.24 eV.", "Up to 8 eV, the mean ε₂ of the transitions between bands has local peaks of 21 at 1.4 eV and 21 at 2.2 eV. For light polarised along b, the ε₂ of the transitions between bands is already over 1 at 0.3 eV, the lowest energy that is looked at, so no onset is given. A clear window, in which it stays under 1 just above the plasmon, is looked for only where the plasmon lies under 5 eV.", "At 633 nm, depending on the polarisation, it reflects 46% along a, 49% along b and 50% along c, a contrast of 4 points.", "The absorption of a small sphere of it in water has no strong, clear peak between 0.5 and 5 eV, but rises to 54 μm² per μm³ by 5 eV. The sphere's plasmon needs ε₁ near −3.5 and a small ε₂.", "From 4.54 eV to 5.85 eV, ε₁ is negative for one polarisation and positive for another, and that is the widest of several such stretches. But to count as hyperbolic it has to be larger in size than ε₂ in both, and no such range is 0.05 eV wide. Within that stretch it comes nearest at 4.80 eV, where ε is 1.7 + 8.2i along a, −3.6 + 10i along b and −3.1 + 10i along c."]}, "run_times": {"this_property": ["Our DFT code, r²SCAN single point with independent-particle optics (16 atoms, 216 k-points, 108-point k-mesh for the optics, 237 bands, k·p interpolation between the k-points): 99 s on 16 vCPUs (AMD EPYC)."]}}